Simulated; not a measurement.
{"formula": "Sr6P3O", "space_group": "Cmc2_1", "property": "orbital make-up of the electronic states", "method": {"name": "r²SCAN+rVV10, with Löwdin's projections of the states", "program": "our DFT code", "known_error": "In our tests on 61 crystals, our DFT code and VASP agreed within 0.05 eV on a centre and 1 point on a share nine times in ten, but another choice of orbitals often changes a share by 10 to 60% of itself, and typically moves a centre by 0.1 eV, or by 0.3 for an early metal's d and 0.7 for a metal's p."}, "notes": ["Our DFT code projects the states on free atoms' orbitals, made orthogonal by Löwdin's method, and our own script averages over energy, so counts and shares are approximate.", "A shell's centre is the mean energy of the middle 80% of its filled states, over all its element's atoms, and its marks are the means around their 10% and 90% points. Its count includes its share of the bonds, so a formally empty shell has one too.", "What a shell has below the lowest energy that is counted, as in the 2s bands of N, O and F, is left out, so its count can be short.", "Energies are from the Fermi level, and states are counted down to −12 eV. A shell may have gaps between its marks, so its centre is a mean and needn't be a level. Weight in a distant band can pull a mark far out, and the centre too.", "Densities of states are of both spins, and are converged to about 5%, except beside narrow peaks and in dips. Those at the Fermi level are averaged over about 0.1 eV, so beside a steep edge they take in its tail.", "The rest of the states lies in shells that aren't named, such as most elements' outer s, or in no orbital, as between the atoms. Most metals' empty p shells aren't projected on, so their neighbours' counts and shares take in part of that weight.", "The empty d shell of Sr is projected on for the shares, and not for the counts.", "The d shell of Sr is wide enough to take in part of the neighbours' states, so its weight at the Fermi level can be too high.", "The remaining notes are on the crystal's structure and ground state.", "r²SCAN+rVV10 can give a metal moments that are too large, or that the real one lacks, and can choose the wrong order."], "caution": "The crystal's structure or ground state is in some doubt; see the notes after the results.", "structure": {"cell": {"a": 11.821, "b": 14.635, "c": 7.122}, "sites": [["Sr", "4a", 0, 0.0394, 0], ["Sr", "4a", 0, 0.2161, 0.4868], ["Sr", "8b", 0.1497, 0.2617, 1.0008], ["Sr", "8b", 0.1563, 0.4812, 0.4711], ["P", "4a", 0, 0.3839, 0.7532], ["P", "8b", 0.1821, 0.1061, 0.6987], ["O", "4a", 0, 0.1809, 0.1563]], "relaxed_in": "r²SCAN+rVV10", "starting_structure": "a calculated one from the Alexandria database"}, "values": {"filled_shells": {"P 3p": {"electrons_per_atom": 4.9, "centre_eV": -2.6, "lower_mark_eV": -3.3, "upper_mark_eV": -2.1}, "O 2p": {"electrons_per_atom": 5.4, "centre_eV": -4.34, "lower_mark_eV": -4.4, "upper_mark_eV": -3.9}}, "states_at_the_fermi_level_per_eV_per_atom": 0.23, "mean_states_per_eV_per_atom_in_ranges_from_the_fermi_level": {"−1.5 to 0 eV": 0.067, "−0.3 to 0 eV": 0.19, "0 to 0.3 eV": 0.34, "0 to 1.5 eV": 0.62}, "shares_at_the_fermi_level_percent": {"Sr 4d": 65, "P 3p": 11, "O 2p": 1, "the rest": 23}, "states_at_the_fermi_level_per_eV_per_atom_of_its_element": {"Sr 4d": 0.25, "P 3p": 0.084, "O 2p": 0.029}}, "ground_state": {"method": "r²SCAN+rVV10", "program": "our DFT code", "energy_above_hull_meV_per_atom": 93, "magnetic_order": "ferromagnetic", "kind_of_order_is_decided_in_this_method": false}, "notes_on_the_results": {"notes": ["Within 1.5 eV of the Fermi level the density of states, per eV and atom and averaged over about 0.1 eV, is highest (0.97) at +0.80 eV. Unaveraged, it is under 0.002, as in a gap or a very light band, from about −2.02 to −0.82 eV.", "The remaining notes are on the crystal's structure and ground state.", "The magnetic order is undecided, since a rougher run with opposed spins, which are slight within the atomic spheres, ended near or below parallel spins and wasn't followed up."]}, "run_times": {"this_property": ["Our DFT code, r²SCAN+rVV10 single point with density of states, 2 runs (20 atoms, 80 k-points, 441-point k-mesh for the density of states, spin-polarised): 4.0 to 4.6 min each on 16 vCPUs (AMD EPYC).", "Of these, the runs added for the analysis of the shells (methods run: r²SCAN+rVV10) used 74 vCPU-minutes.", "Of these, the runs added for the analysis of the Fermi level (methods run: r²SCAN+rVV10) used 64 vCPU-minutes.", "A calculation may also rest on runs that weren't added for it."]}}